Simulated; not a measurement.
{"formula": "Ta3S2", "space_group": "Aem2", "property": "orbital make-up of the electronic states", "method": {"name": "r²SCAN, with Löwdin's projections of the states", "program": "our DFT code", "known_error": "In our tests on 61 crystals, our DFT code and VASP agreed within 0.05 eV on a centre and 1 point on a share nine times in ten, but another choice of orbitals often changes a share by 10 to 60% of itself, and typically moves a centre by 0.1 eV, or by 0.3 for an early metal's d and 0.7 for a metal's p."}, "notes": ["Our DFT code projects the states on free atoms' orbitals, made orthogonal by Löwdin's method, and our own script averages over energy, so counts and shares are approximate.", "A shell's centre is the mean energy of the middle 80% of its filled states, over all its element's atoms, and its marks are the means around their 10% and 90% points. Its count includes its share of the bonds, so a formally empty shell has one too.", "Energies are from the Fermi level, and states are counted down to −17 eV. A shell may have gaps between its marks, so its centre is a mean and needn't be a level. Weight in a distant band can pull a mark far out, and the centre too.", "Densities of states are of both spins, and are converged to about 5%, except beside narrow peaks and in dips. Those at the Fermi level are averaged over about 0.1 eV, so beside a steep edge they take in its tail.", "The rest of the states lies in shells that aren't named, such as most elements' outer s, or in no orbital, as between the atoms. Most metals' empty p shells aren't projected on, so their neighbours' counts and shares take in part of that weight.", "These states are calculated without spin–orbit coupling, which would split Ta 5d."], "caution": "The crystal's structure or ground state is in some doubt; see the notes after the results.", "structure": {"cell": {"a": 7.498, "b": 17.325, "c": 5.645}, "sites": [["Ta", "4c", 0.0055, 0.25, 0], ["Ta", "4c", 0.3423, 0.25, 0.2668], ["Ta", "8d", 0.1045, 0.1082, 0.2519], ["Ta", "8d", 0.2802, 0.1669, 0.7446], ["S", "8d", 0.1717, 0.0412, 0.8774], ["S", "8d", 0.4154, 0.1172, 0.375]], "relaxed_in": "r²SCAN", "starting_structure": "a measured one from the Crystallography Open Database"}, "values": {"filled_shells": {"Ta 5d": {"electrons_per_atom": 3.9, "centre_eV": -2.69, "lower_mark_eV": -6.7, "upper_mark_eV": -0.8}, "S 3p": {"electrons_per_atom": 4.4, "centre_eV": -4.72, "lower_mark_eV": -6.8, "upper_mark_eV": -2.0}}, "states_at_the_fermi_level_per_eV_per_atom": 0.071, "mean_states_per_eV_per_atom_in_ranges_from_the_fermi_level": {"−1.5 to 0 eV": 0.56, "−0.3 to 0 eV": 0.12, "0 to 0.3 eV": 0.064, "0 to 1.5 eV": 0.53}, "shares_at_the_fermi_level_percent": {"Ta 5d": 86, "S 3p": 8, "the rest": 6}, "states_at_the_fermi_level_per_eV_per_atom_of_its_element": {"Ta 5d": 0.1, "S 3p": 0.014}}, "ground_state": {"method": "r²SCAN", "program": "our DFT code", "energy_above_hull_meV_per_atom": 0, "magnetic_order": "none"}, "notes_on_the_results": {"notes": ["Within 1.5 eV of the Fermi level the density of states, per eV and atom and averaged over about 0.1 eV, is highest (0.96) at −1.15 eV. Within 1.5 eV of the Fermi level it is lowest (0.055) at +0.10 eV.", "The remaining notes are on the crystal's structure and ground state.", "The ground state's bands, in r²SCAN, touch or overlap only slightly, and that functional can close a real gap."]}, "run_times": {"this_property": ["Our DFT code, r²SCAN single point with density of states (20 atoms, 245 k-points, 1,296-point k-mesh for the density of states): 3.5 min on 16 vCPUs (Intel Xeon)."]}}